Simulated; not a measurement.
{"formula": "TlAuSe", "space_group": "Imma", "property": "Bader charges", "method": {"name": "r²SCAN+rVV10, with Bader's analysis of the density", "program": "our DFT code", "known_error": "In our tests on over 100 crystals, our DFT code's and VASP's mean charges of an element differed by 0.01 e in the median, and by about 0.3 e at most, in perchlorates, where our DFT code's match a calculation with all the electrons."}, "notes": ["A Bader charge is not an oxidation state: in a salt it's usually smaller, and in an alloy it also counts how the atoms share the space.", "Our own script averages the atoms' charges, and gives any maximum of the density on a bond between two like atoms of a non-metal or metalloid to those atoms.", "Electrons between the atoms, as in an electride, count as an atom's unless the density has a maximum there.", "The values leave out spin–orbit coupling."], "values": {"mean_charges_e": {"Tl": 0.57, "Au": -0.14, "Se": -0.43}, "mean_basin_volumes_Å3": {"Tl": 28.2, "Au": 24.0, "Se": 29.7}}, "structure": {"cell": {"a": 6.47, "b": 8.98, "c": 5.636}, "sites": [["Tl", "4a", 0, 0, 0], ["Au", "4c", 0.25, 0.25, 0.25], ["Se", "4e", 0, 0.25, 0.5761]], "relaxed_in": "r²SCAN+rVV10", "starting_structure": "a calculated one from the Alexandria database"}, "ground_state": {"method": "r²SCAN+rVV10", "program": "our DFT code", "energy_above_hull_meV_per_atom": 17, "magnetic_order": "none"}, "run_times": {"this_property": ["Our DFT code, r²SCAN+rVV10 single point with Bader charges (6 atoms, 576 k-points): 38 s on 4 vCPUs (Intel Xeon)."]}}